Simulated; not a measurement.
{"formula": "YAlSi", "space_group": "I4_1md", "property": "relaxed structure and formation energy", "method": {"name": "r²SCAN", "program": "dft", "known_error": "On alloys and other crystals with few anions or none in our tests, it missed measured formation enthalpies by 0.05 eV per atom and volumes by 1.5% on average. Its competing phases and elements may have used any of our builds. Put on one zero, their energies agreed within 0.13 meV per atom in nine of ten, but about one magnetic run in fifty ended in another state."}, "notes": ["A learned potential took the relaxation's first steps, and DFT finished it. No distortion of lower symmetry was looked for, except any that an order of spins or orbitals brings, so the crystal may be unstable against one.", "The hull is built from a list of measured and predicted phases of these elements, in the same method. Most of those were relaxed by a learned potential and then loosely by DFT, which in a few left the potential's cell as it was.", "In our tests the cohesive energies of 22 transition metals missed by 0.4 eV per atom on average, and a compound carries its elements' errors in proportion.", "The states at the Fermi level are averaged over about 0.1 eV.", "The formation energy is relative to hcp Y (ferromagnetic in r²SCAN, unlike the real metal; the moments lower that metal by about 40 meV per Y atom), fcc Al and diamond Si."], "structure": {"cell": {"a": 4.107, "c": 14.436}, "sites": [["Y", "4a", 0, 0, 0], ["Al", "4a", 0, 0, 0.416], ["Si", "4a", 0, 0, 0.5809]], "relaxed_in": "r²SCAN", "before_relaxation": {"source": "a calculated one from the Alexandria database", "space_group": "I4_1md", "cell": {"a": 4.11, "c": 14.47}, "sites": [["Y", "4a", 0, 0, 0], ["Al", "4a", 0, 0, 0.416], ["Si", "4a", 0, 0, 0.5809]]}}, "values": {"formation_energy_eV_per_atom": -0.669, "energy_above_hull_meV_per_atom": 0, "cohesive_energy_eV_per_atom": 4.8, "band_gap_eV": 0.0, "states_at_fermi_level_per_eV_per_atom": 0.07, "unenhanced_sommerfeld_coefficient_mJ_per_K2_per_mol_of_atoms": 0.16, "density_g_per_cm3": 3.93, "volume_Å3_per_atom": 20.29, "magnetic_order": "none", "dimensions_of_bonding": 3, "is_polar": true, "nearest_neighbours_Å": {"Al–Si": 2.38, "Y–Si": 3.13}, "neighbours": {"Y": "6 Si (4 at 3.13 and 2 at 3.19 Å) and 6 Al (4 at 3.15 and 2 at 3.16 Å)", "Al": "3 Si (1 at 2.38 and 2 at 2.39 Å) and 6 Y (4 at 3.15 and 2 at 3.16 Å)", "Si": "3 Al (1 at 2.38 and 2 at 2.39 Å) and 6 Y (4 at 3.13 and 2 at 3.19 Å)"}, "lowest_mixture_of_other_formulas": [{"formula": "Y2Al3Si2", "space_group": "C2/m", "share_of_atoms": 0.583, "formation_energy_eV_per_atom": -0.575, "structure_is_from": "the Materials Project"}, {"formula": "Y2AlSi2", "space_group": "Immm", "share_of_atoms": 0.417, "formation_energy_eV_per_atom": -0.774, "structure_is_from": "the Materials Project"}], "energy_above_that_mixture_meV_per_atom": -11}, "measured": ["Measured on YAlSi (Cmcm): volume 19.57 Å³/atom (diffraction)."], "notes_on_the_results": {"notes": ["Another structure of this formula, a measured one (COD 1533018) in space group Cmcm, lies 1 meV per atom above the crystal, which counts as a tie, and its volume is about 4% smaller.", "The relaxed crystal is itself among the listed phases, one built by analogy with a form of GdAlSi.", "No lower state came from starting with parallel spins.", "It has no gap, as the valence and conduction bands overlap, by at least 0.29 eV."]}, "run_times": {"relaxation_and_ground_state": ["The learned potential PET-MAD, first guess at the structure, which DFT may not use (6 atoms): 15 s on 4 vCPUs (Intel Xeon).", "r²SCAN single point, 5 runs (6 atoms): from 5 s (288 k-points, light settings) to 8 s (288 k-points, spin-polarised, light settings) on 4 vCPUs (AMD EPYC), summing to 34 s.", "r²SCAN relaxation, 2 runs (6 atoms, 5 steps): 8 s (147 k-points) and 11 s (400 k-points) on 4 vCPUs (AMD EPYC).", "r²SCAN single point with band energies, 3 runs (6 atoms, 400 k-points): from 6 s (bands at 11 k-points) to 10 s (bands at 172 k-points) on 4 vCPUs (AMD EPYC), summing to 24 s.", "r²SCAN single point with band energies (6 atoms, 400 k-points, bands at 546 k-points): 11 s on 16 vCPUs (AMD EPYC).", "Together these used 9.1 vCPU-minutes."]}}